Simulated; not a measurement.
{"formula": "Li2Ag4P6O18·2H2O", "space_group": "P-1", "property": "relaxed structure and formation energy", "method": {"name": "r²SCAN", "program": "dft", "known_error": "On oxides and halides in our tests, it missed measured formation enthalpies by 0.07 eV per atom and volumes by 1% on average. Its competing phases and elements may have used any of our builds. Put on one zero, their energies agreed within 0.13 meV per atom in nine of ten, but about one magnetic run in fifty ended in another state."}, "notes": ["The hull is built from a list of measured and predicted phases of these elements, in the same method. Most of those were relaxed by a learned potential and then loosely by DFT, which in a few left the potential's cell as it was.", "In our tests the cohesive energies of 22 transition metals missed by 0.4 eV per atom on average, and a compound carries its elements' errors in proportion.", "A label such as Ag1 counts that element's sites, in the structure's order.", "The formation energy is relative to bcc Li, fcc Ag, H₂ molecules, black P (measured enthalpies usually start from red P or else from white P, which lies higher) and O₂ molecules.", "Our list of phases has no other structure of this formula, so none was compared.", "r²SCAN puts Cu's and Ag's filled d levels too high, so such a compound's gap is typically 0.8 to 1.5 eV too narrow, and can close."], "values": {"formation_energy_eV_per_atom": -1.804, "energy_above_hull_meV_per_atom": 15, "cohesive_energy_eV_per_atom": 4.61, "band_gap_eV": 2.92, "gap_is_direct": false, "least_direct_gap_eV": 2.96, "density_g_per_cm3": 3.67, "volume_Å3_per_atom": 11.99, "magnetic_order": "none", "dimensions_of_bonding": 3, "is_polar": false, "nearest_neighbours_Å": {"H–O": 0.98, "P–O": 1.48, "Li–O": 1.91, "Ag–O": 2.31}, "neighbours": {"Li": "4 O at 1.91 to 2.00 Å [LiO₄ tetrahedron, angles 97 to 114°]", "Ag1": "5 O at 2.31 to 2.57 Å and 1 Ag at 2.97 Å [distorted AgO₅ square pyramid]", "Ag2": "6 O at 2.38 to 2.79 Å", "H1 and H2": "1 O at 0.98 Å, facing 1 O at 1.76 to 1.81 Å (O–H···O 151 to 161°)", "P1, P2 and P3": "4 O at 1.48 to 1.61 Å", "O1, O2 and O8": "2 P at 1.59 to 1.61 Å (131 to 146° apart)", "O3 and O4": "1 P at 1.48 to 1.49 Å, 1 Li at 1.91 to 1.92 Å and 1 Ag at 2.55 to 2.60 Å", "O5": "1 P at 1.49 Å, 1 Li at 1.97 Å and 1 Ag at 2.31 Å", "O6 and O9": "1 P at 1.49 to 1.50 Å and 2 Ag at 2.49 to 2.66 Å", "O7": "2 H at 0.98 Å (101° apart), 1 Li at 2.00 Å and 1 Ag at 2.38 Å", "O10": "1 P at 1.50 Å and 3 Ag (1 at 2.36, 1 at 2.47 and 1 at 2.79 Å)"}, "shortest_distances_of_other_pairs_Å": {"Li–Ag": 3.28}, "lowest_mixture_of_other_formulas": [{"formula": "AgPO3", "space_group": "P2_1/c", "share_of_atoms": 0.556, "formation_energy_eV_per_atom": -1.708, "structure_is_from": "the Materials Project"}, {"formula": "LiH2PO4", "space_group": "Pna2_1", "share_of_atoms": 0.444, "formation_energy_eV_per_atom": -1.957, "structure_is_from": "the Materials Project"}], "energy_above_that_mixture_meV_per_atom": 15}, "measured": ["The calculation began from the structure of COD 1007196 (Acta Crystallographica C 47, 1150, 1991).", "Measured: volume 11.97 Å³/atom (diffraction)."], "structure": {"cell": {"a": 7.589, "b": 7.609, "c": 8.392, "alpha": 72.93, "beta": 74.2, "gamma": 71.98}, "sites": [["Li", "2i", 0.0926, 0.2932, 0.3337], ["Ag", "2i", 0.3469, 0.5641, 0.402], ["Ag", "2i", 0.4196, 0.302, 0.9847], ["H", "2i", 0.2255, 0.0156, 0.1747], ["H", "2i", 0.3781, -0.0034, 0.2672], ["P", "2i", 0.1001, 0.7135, 0.0936], ["P", "2i", 0.2633, 0.1735, 0.6723], ["P", "2i", 0.2604, 0.7586, 0.7317], ["O", "2i", 0.0969, 0.7901, 0.894], ["O", "2i", 0.1122, 0.1716, 0.8473], ["O", "2i", 0.1201, 0.5054, 0.1455], ["O", "2i", 0.1755, 0.2985, 0.5268], ["O", "2i", 0.17, 0.7295, 0.6075], ["O", "2i", 0.2366, 0.7904, 0.1363], ["O", "2i", 0.2746, 0.0931, 0.2183], ["O", "2i", 0.3171, 0.9563, 0.6601], ["O", "2i", 0.4356, 0.207, 0.6997], ["O", "2i", 0.4305, 0.6128, 0.7867]], "relaxed_in": "r²SCAN", "before_relaxation": {"source": "a measured one from the Crystallography Open Database", "space_group": "P-1", "cell": {"a": 7.566, "b": 7.602, "c": 8.408, "alpha": 72.64, "beta": 73.91, "gamma": 72.53}, "sites": [["Li", "2i", 0.0867, 0.287, 0.3356], ["Ag", "2i", 0.3344, 0.5648, 0.4011], ["Ag", "2i", 0.4142, 0.3067, 0.9851], ["H", "2i", 0.23, 0.02, 0.196], ["H", "2i", 0.31, 0.018, 0.29], ["P", "2i", 0.0999, 0.7119, 0.0929], ["P", "2i", 0.2596, 0.1752, 0.6732], ["P", "2i", 0.2632, 0.7614, 0.7315], ["O", "2i", 0.0984, 0.7851, 0.8943], ["O", "2i", 0.11, 0.1725, 0.8483], ["O", "2i", 0.1152, 0.5048, 0.1487], ["O", "2i", 0.1696, 0.291, 0.5288], ["O", "2i", 0.1754, 0.7386, 0.6047], ["O", "2i", 0.2382, 0.7875, 0.1328], ["O", "2i", 0.2739, 0.0899, 0.2201], ["O", "2i", 0.3228, 0.9572, 0.6706], ["O", "2i", 0.4286, 0.22, 0.6933], ["O", "2i", 0.4318, 0.6154, 0.784]]}}, "notes_on_the_results": {"notes": ["DFT reaches this structure both by itself and after a learned potential has taken the relaxation's first steps. No distortion of lower symmetry was looked for, except any that an order of spins or orbitals brings, so the crystal may be unstable against one.", "Through its 4 O, Li shares an edge with 1 Ag, and corners with 2 Ag and 3 P. Through its 5 O, Ag1 shares a face with 1 Ag, and corners with 2 Li, 1 Ag (Ag–O–Ag 115°) and 5 P. Through its 6 O, Ag2 shares a face with 1 Ag, edges with 1 Li and 1 Ag, and corners with 1 Ag (Ag–O–Ag 115°) and 5 P. Through their 4 O, P1 and P2 each share corners with 1 Li, 3 Ag and 2 P (P–O–P 131 to 146°). Through its 4 O, P3 shares corners with 1 Li, 4 Ag and 2 P (P–O–P 131 to 146°).", "The relaxed crystal is itself among the listed phases, one from the Materials Project, and the Materials Project or the COD lists a sample in its space group.", "No moments survive from a start with parallel spins.", "The band gap is indirect, from the zone-boundary point k = (0.5, 0.5, 0) to Γ. The least direct gap lies at Γ. Here k is in the reciprocal axes of the conventional cell."]}, "run_times": {"relaxation_and_ground_state": ["The learned potential PET-MAD, first guess at the structure, which DFT may not use (36 atoms): 23 s on 4 vCPUs (AMD EPYC).", "r²SCAN single point, 2 runs (36 atoms, 3×3×3 k-mesh, spin-polarised): 33 to 36 s each on 4 vCPUs (AMD EPYC).", "r²SCAN single point (36 atoms, 100 k-points): 3 s on one H100 GPU.", "r²SCAN relaxation, 2 runs (36 atoms): 41 s (18 k-points, 11 steps) and 59 s (3×3×3 k-mesh, 13 steps) on 4 vCPUs.", "r²SCAN single point with band energies, 2 runs (36 atoms, 3×3×3 k-mesh): 50 s (bands at 36 k-points) and 2.3 min (bands at 105 k-points) on 4 vCPUs.", "Together these used 25 vCPU-minutes and 3 s of an H100."]}}